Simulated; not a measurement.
{"film": "Mo", "face": "Mo(110)", "precursor": "Mo(CH2CHCHCH2)3", "co_reactants": ["(CH3)2NNH2"], "about": "A calculated cycle of thermal atomic layer deposition (ALD), in growth on one face of the film itself, so it says nothing of nucleation on another material. Its values are calculated, and use a measurement only where they say so. The precursor and the process may never have been tried, and volatility wasn't calculated. * marks an adsorbed species, (g) a gas and (s) a solid. Formulas show which atoms are joined, and no multiple bonds.", "caveat": "In rev-vdW-DF2's tests of this slab with Cl, CO and an adatom, a finer k-mesh than the energies' moved an energy of adsorption by up to 0.03 eV (1.5%), a wider cell (where the site was the same) by 0.02 eV (0.8%), and more held layers by 0.02 eV (0.9%), where the percentages are of those energies' mean size.", "series": ["Thermal ALD on Mo(110) with (CH3)2NNH2, in which the metal's precursor changes", "Thermal ALD on Mo(110) from Mo(CH2CHCHCH2)3, in which the co-reactant changes", "Thermal ALD from Mo(CH2CHCHCH2)3 and (CH3)2NNH2, in which the film or its face changes"], "conditions": "Mo(CH2CHCHCH2)3 at 10 Pa for 2 s, then (CH3)2NNH2 at 100 Pa for 10 s, each followed by 5 s in vacuum.", "method": {"slab": "The slab was cut from the crystal at rev-vdW-DF2's lattice (a = 3.149 Å), and is 6.7 Å thick, with its lowest 50% of atoms held.", "dft": "Plane-wave PAW DFT in our DFT code. Each adsorbed fragment and each step was calculated alone on a slab about 11 to 14 Å wide. Learned potentials proposed poses and paths, and rev-vdW-DF2 gave the structures and the adsorbates' harmonic vibrations. r²SCAN+rVV10, optB88-vdW and RPBE are single points on those. optB88-vdW is close kin to rev-vdW-DF2, so their agreement shows little. RPBE has no dispersion, and can leave a molecule unbound on those structures, which acts as a false barrier to its landing, so its kinetics means little for bulky precursors.", "network": "The steps were listed by rule: the loss of each ligand, the scissions of small fragments, chosen transfers of H and of ligands, and the ways to volatile products. A step outside that list may be faster. A metal complex or silane that any of our cycles doses is taken only in the pose in which it lands, even where a step makes it on the face. Some have a form that is lower by 0.2 to about 2 eV, so such a step can be far too slow. A larger ligand breaks down only by the one or two routes that a rough search with the learned potential PET-MAD found easiest, and takes H in one order. That choice matters: for one Ru precursor, adding other cycles' carbon fragments cut the growth 7 to 600 times, and the precursor's own deposition thousands of times.", "rates": "Harmonic transition-state theory, on the adsorbates' own modes less a saddle's lowest, with those under 50 cm⁻¹ raised to that, and ideal gases with their full entropy. There's no tunnelling, and equivalent paths count once. Diffusion and a molecule's landing in its adsorbed state are assumed to have no barrier. An atom joins or leaves a solid, with no barrier, as a bare adatom. On a flat face a lone one usually lies well above the solid, so the last ligand may leave more easily at a real step or island. A metal atom can also do so with one of the face's O, as at a kink, and in a further run with one halogen. Either can give etching, which may or may not be real. Where DFT's layers of a compound film's own elements, or of Al or Zn, gather into islands, atoms also pass straight between those and the solids, which can speed etching as well as growth, though a step's values are a lone adatom's. Other atoms first have to leave theirs.", "simulation": "Our own mean-field rate equations, with 15 sites a nm² and nothing fitted to measurements, ran from the clean face for up to 100 cycles. Residues can go on building up for thousands, so even a growth that isn't marked as still changing may later fall, or stop. By-products never return, one with a metal, Si or B but no C or H leaves no faster than its vapour pressure in that functional allows (where it isn't also a reactant, and the calculated solids and 100 Pa of O2 can make it up; RPBE's is often many powers of ten above the others', and can give false etching), and the face keeps its structure. In a cycle, residues stay on top and block the face, and a solid that their chemical potentials favour is only noted. The precursor was also run by itself, on the steps that all its cycles on this face share, and once more with its metal's carbides, nitrides, oxides and phosphides free to grow and one atomic layer of the film within reach. Any carbon of its own can also become graphite, with no barrier, in a third such run, and in no other. In those three its own O, and its N except on a nitride, are crowded as its other fragments are. No other solid has a surface of its own, so the model can miss the growth of an oxide that ends a real window. The cycles ended sooner only where they repeated exactly, or were very slow to integrate. Any others are marked as still changing if their deposit varied by over 5% plus 0.005 atoms a nm² in the last 30, unless they swing. A swing's mean can depend on the time steps. Bare foreign adatoms that are under 1e-20 a site name no solid, unless the face also holds islands of them, or bare carbon chains.", "crowding": "A fragment's binding weakens as in DFT's layers of it, or of one with the same two or more atoms other than H, and steeply beyond the densest, which a small cell can make too sharp for a large ligand. Any other, and NH3, is raised by the layer's spreading pressure times its van der Waals footprint, and if it's volatile by at most its binding. Any attraction in DFT's layers is left out, unless single atoms gather into islands. A gas with a calculated vapour pressure counts as volatile above 1e-4 Pa, a sharp switch that can itself start or stop the growth. Only this cycle's own layers lend their curves, so another cycle on this face may crowd the same fragment differently. A molecule that may lie on top of the layer takes almost no room, so one that evaporates slowly can pile up past a layer. A metal complex's saddle is raised as its reactants are, and any other by the mean of its two sides. There are no hydrogen bonds between unlike species, so NH3 and H2O are hindered too much. In 5678 of our rev-vdW-DF2 calculations of a fragment or a saddle in a layer of another, made after this rule was chosen, the mean rise was 0.52 eV, and 0.80 eV by this rule, whose mean error was 0.50 eV (77% of the rises' mean size). 40% of those layers were of O, CO, Cl or F, and 75% on pure metals. A full layer can jam, since a step's products need their whole size in it, which can give a false lack of growth. Growth can be very sensitive to those sizes: making one residue 7% smaller cut one cycle's a hundredfold, and giving fragments that differ only in H their own sizes, in place of one, moved some onsets by over 200 K, in several functionals alike. The model also assumes that H crowds only H, that bare metal atoms crowd only each other, that a co-reactant's own O, N, halogen, Si, B, Al or Zn species crowd only each other (but for O beside a halide or oxide precursor), and that all the rest crowd each other. In DFT's layers those groups do crowd each other. The assumption stands in for a real layer's defects and for reactions on top of it, so the groups' amounts can add up to more than a real face holds. One further run has a single group. Where a layer was calculated in two cells, and its lone fragment binds more strongly in the wider one than in the narrower, that gain is left out, as is any smaller repulsion."}, "checks_against_measurements": ["This model missed our pass mark against published processes (70% of each outcome right, and temperatures within 50 K, better than guessing their median and 75% in order). So did an earlier version, whose cases guided its changes. It ran at its own doses, on flat faces, and is fitted to no case, but wasn't built blind to any. Growth counted, self-limited or not, at any temperature that the paper tried, unless one foreign solid stayed favoured. The figures are rev-vdW-DF2's. Its new cases are too few for a pass. Of 6 processes that grew the metal, it grew it in 3, but all of those are just old cases with one more dose. In 6 that grew an oxide or a nitride, it grew no metal, but nothing else either. For 7 precursors, its temperatures of decomposition were a mean 219 K from the published ones (42% of the absolute temperature; +162 K with its sign), or 120 K (23%; +40 K) if their carbon can become graphite, against 85 K for guessing their median. Many of the published ones are only upper bounds, and one is disputed. On the old cases, which are no test of the changes, it grew the metal in 19 of the 24 that did (RPBE in 4, and rev-vdW-DF2 in 2 if every adsorbate crowds every other), and wrongly in 3 of the 11 that didn't. It was off by 78 K (16%; +58 K) in 18 lowest reported temperatures of growth, against 47 K for guessing, and by 267 K (50%; +255 K) in 8 of decomposition, or 126 K (24%; +37 K) with graphite, against 86 K. Temperatures outside 50 to 650 °C count as those ends, and without graphite 9 of the 15 precursors didn't decompose below 650 °C. Most of the processes that grew the metal burn the ligands of Ru, Rh or Ir, and none confirms the model's growth from a chloride, or of a silicide or an aluminide.", "Against the tabulated enthalpies of 26 whole reactions of 12 precursors (halides, carbonyls and RuO₄), for each molecule of precursor, the mean absolute error was 1.57 eV (47% of the mean size) in rev-vdW-DF2, 1.59 (47%) in r²SCAN+rVV10, 1.94 (57%) in optB88-vdW and 1.76 (52%) in RPBE. Every one was too far uphill in every method, so the methods' spread doesn't show this error. VASP repeated three of them in all but RPBE, and was a further 0.05 to 0.36 eV uphill (2% to 13% of the error). In rev-vdW-DF2, 93 differences between them of over 0.3 eV (5.1 on average) were 15% off, and 95% had the right sign. So rev-vdW-DF2 missed our pass mark (0.5 eV and 15%). For 3 that burn two precursors' ligands, the mean absolute error was 5.53 eV (8.9% of the mean size) in rev-vdW-DF2, 4.46 (7.1%) in r²SCAN+rVV10, 5.67 (9.1%) in optB88-vdW and 4.88 (7.8%) in RPBE. So rev-vdW-DF2 missed our pass mark (the same).", "Against 15 barriers of small molecules on Ru, Rh, Ir and NiAl, derived from measurements (three are those of functionals that match molecular beams, one of them RPBE), the mean absolute error was 0.41 eV (46% of the mean size) in rev-vdW-DF2, 0.50 (55%) in r²SCAN+rVV10, 0.35 (39%) in optB88-vdW and 0.16 (18%) in RPBE. On average rev-vdW-DF2 put the 7 from the gas 0.56 eV (77%) too low, the 5 splittings on the surface 0.29 eV (31%) too low and the 3 recombinations 0.28 eV (22%) too high. In rev-vdW-DF2, 29 differences between them of over 0.2 eV (0.87 on average) were 58% off, and 86% had the right sign. So rev-vdW-DF2 missed our pass mark (0.2 eV and 25%, with differences under 50% off and 85% right in sign). RPBE met it. Trends between faces are barely tested. No measured case had a halogen, a precursor or a large ligand, or was on Mo or a silicide.", "Against 9 binding energies of H, O and small molecules on Ru, Rh and Ir, derived from measurements, the mean absolute error was 0.33 eV (29% of the mean size) in rev-vdW-DF2, 0.49 (43%) in r²SCAN+rVV10, 0.33 (29%) in optB88-vdW and 0.29 (25%) in RPBE. In rev-vdW-DF2, all of them were too strong. RPBE's error is mostly that of NH₃ and two alkanes, which it binds too weakly or not at all. In rev-vdW-DF2, 7 differences between them of over 0.2 eV (0.61 on average) were 25% off, and 100% had the right sign. So rev-vdW-DF2 missed our pass mark (0.2 eV and 25%, with differences under 50% off and 85% right in sign). Trends between faces are barely tested. No measured case had a halogen, a precursor or a large ligand, or was on Mo or a compound."], "this_network": {"fragments": 60, "steps": {"with a saddle": 95, "with an estimated top": 3}, "layers": 12}, "how_steps_are_given": "Each functional's list is the reaction energy and the barrier (electronic, in eV), and log10 of the rate constant per second at 200, 300 and 400 °C. All are for the bare face, and count from reactants that lie apart, so crowding changes them. A rate is the constant times each reactant's coverage, and a landing's is for one site at its dose's pressure. The bonds and the prefactor are rev-vdW-DF2's, and the prefactor goes with the electronic barrier at 300 °C. The lists of fastest steps rank only scissions, chosen transfers and desorption, and not additions or most other reverse steps, which may be faster.", "cycle": {"simulation": "rev-vdW-DF2's at 400 °C", "outcome": "no growth of Mo, with solid C favoured", "route": "A closed route for one unit of film, which doesn't run at any useful rate. It's pieced together from the commonest steps in any of that simulation's cycles, with a preference for taking up a co-reactant and for ordinary by-products.", "net": {"reaction": "Mo(CH2CHCHCH2)3(g) + 3/2 (CH3)2NNH2(g) → Mo(s) + 3/2 CH3NCH2(g) + 21/4 C2H4(g) + 3/2 HCN(g)", "electronic energy, and free energy at 200, 300 and 400 °C with each gas at 1 bar, in eV": {"rev-vdW-DF2": [2.83, -2.46, -3.46, -4.44], "r²SCAN+rVV10": [3.25, -2.04, -3.04, -4.02], "optB88-vdW": [2.53, -2.76, -3.76, -4.74], "RPBE": [0.76, -4.53, -5.52, -6.51]}, "agreement": "The functionals agree on the sign at 300 °C, where they differ by up to 2.48 eV, or 63% of its mean size.", "by_other_methods": {"about": "Enthalpy at 298 K, partly from measurement. The gases and the solid's free atoms are in each method, in Gaussians, with rev-vdW-DF2's vibrations. The atoms condense by their elements' measured enthalpies of sublimation (CRC Handbook, 2000), and a compound forms from its elements in rev-vdW-DF2. It has no spin–orbit coupling, whose lowering of a heavy atom would put deposition further downhill. No rate or simulation uses it. Against the tabulated enthalpies of 12 reductions of gaseous halides and oxides by H₂, the mean absolute error was 0.46 eV (20% of the mean size) in ωB97M-V, 0.55 (23%) in ωB97M(2) and 0.35 (15%) in CCSD(T). So ωB97M-V missed our pass mark (0.5 eV and 15%). On the 26 reactions by which the slabs' methods were checked, the mean absolute error was 0.72 eV (21% of the mean size) in ωB97M-V, 0.85 (25%) in ωB97M(2) and 0.32 (9.4%) in CCSD(T). On the 3 that burn ligands, the mean absolute error was 1.68 eV (2.7% of the mean size) in ωB97M-V, 1.68 (2.7%) in ωB97M(2) and 0.32 (2.1%) in CCSD(T) (on the 1 that gave a value). No scored case had Rh or Ir.", "enthalpy_at_25_°C_eV": {"CCSD(T)": 1.1, "ωB97M-V": 0.86, "ωB97M(2)": 1.67}}}, "doses": [{"dose": "Mo(CH2CHCHCH2)3", "sum": "Mo(CH2CHCHCH2)3(g) + 3 H* → Mo(s) + 21/4 C2H4(g) + 3/4 C2*", "steps": [{"step": "Mo(CH2CHCHCH2)3(g) → Mo(CH2CHCHCH2)3*", "rev-vdW-DF2": [-6.94, 0.0, 3.7, 3.7, 3.6], "r²SCAN+rVV10": [-7.72, 0.0, 3.7, 3.7, 3.6], "optB88-vdW": [-6.38, 0.0, 3.7, 3.7, 3.6], "RPBE": [-3.65, 0.0, 3.7, 3.7, 3.6]}, {"step": "Mo(CH2CHCHCH2)3* → Mo(CH2CHCHCH2)2(CH2CHCCH2)* + H*", "rev-vdW-DF2": [-0.38, 0.52, 9.1, 9.9, 10.4], "r²SCAN+rVV10": [-0.42, 0.56, 8.7, 9.5, 10.1], "optB88-vdW": [-0.37, 0.55, 8.8, 9.6, 10.2], "RPBE": [-0.36, 0.55, 8.7, 9.6, 10.2], "bonds_at_the_saddle": "C–H 1.65 Å", "log10_prefactor": 14.4}, {"step": "Mo(CH2CHCHCH2)2(CH2CHCCH2)* → Mo(CH2CHCHCH2)2* + CH2CHCCH2*", "rev-vdW-DF2": [-0.36, 0.3, 10.4, 10.9, 11.2], "r²SCAN+rVV10": [-0.39, 0.3, 10.4, 10.9, 11.2], "optB88-vdW": [-0.43, 0.33, 10.1, 10.6, 11.0], "RPBE": [-0.52, 0.31, 10.3, 10.8, 11.1], "bonds_at_the_saddle": "Mo–C 3.28 Å", "log10_prefactor": 13.5}, {"step": "Mo(CH2CHCHCH2)2* → Mo(CH2CHCHCH2)(CH2CHCCH2)* + H*", "rev-vdW-DF2": [-0.32, 0.59, 8.1, 9.0, 9.6], "r²SCAN+rVV10": [-0.41, 0.62, 7.7, 8.7, 9.4], "optB88-vdW": [-0.28, 0.63, 7.7, 8.6, 9.3], "RPBE": [-0.23, 0.64, 7.5, 8.5, 9.2], "bonds_at_the_saddle": "C–H 1.67 Å", "log10_prefactor": 14.1}, {"step": "Mo(CH2CHCHCH2)(CH2CHCCH2)* → Mo(CH2CHCHCH2)* + CH2CHCCH2*", "rev-vdW-DF2": [-0.36, 0.72, 5.9, 7.2, 8.2], "r²SCAN+rVV10": [-0.39, 0.86, 4.4, 6.0, 7.2], "optB88-vdW": [-0.34, 0.63, 6.8, 8.0, 8.9], "RPBE": [-0.48, 0.67, 6.5, 7.7, 8.6], "bonds_at_the_saddle": "Mo–C 2.54 Å", "log10_prefactor": 13.6}, {"step": "Mo(CH2CHCHCH2)* → Mo* + CH2CHCHCH2*", "rev-vdW-DF2": [0.05, 0.66, 5.9, 7.2, 8.2], "r²SCAN+rVV10": [0.04, 0.72, 5.4, 6.8, 7.8], "optB88-vdW": [0.04, 0.56, 7.0, 8.1, 8.9], "RPBE": [0.0, 0.56, 7.0, 8.2, 9.0], "bonds_at_the_saddle": "Mo–C 2.94 Å", "log10_prefactor": 13.1}, {"step": "CH2CHCHCH2* → CH2CHCCH2* + H*", "rev-vdW-DF2": [-0.56, 0.35, 10.6, 11.1, 11.4], "r²SCAN+rVV10": [-0.62, 0.37, 10.4, 10.9, 11.3], "optB88-vdW": [-0.55, 0.38, 10.3, 10.8, 11.2], "RPBE": [-0.54, 0.38, 10.3, 10.8, 11.2], "bonds_at_the_saddle": "C–H 1.64 Å", "log10_prefactor": 14.2}, {"step": "CH2CHCCH2* → CH2CHCCH* + H*", "times": "3", "rev-vdW-DF2": [-0.73, 0.28, 11.3, 11.6, 11.9], "r²SCAN+rVV10": [-0.81, 0.28, 11.3, 11.6, 11.9], "optB88-vdW": [-0.67, 0.34, 10.6, 11.1, 11.5], "RPBE": [-0.69, 0.31, 11.0, 11.4, 11.7], "bonds_at_the_saddle": "C–H 1.49 Å", "log10_prefactor": 14.1}, {"step": "CH2CHCCH* → CHCHCCH* + H*", "times": "3", "rev-vdW-DF2": [-0.33, 0.51, 9.1, 9.9, 10.4], "r²SCAN+rVV10": [-0.38, 0.54, 8.8, 9.6, 10.2], "optB88-vdW": [-0.33, 0.54, 8.7, 9.5, 10.1], "RPBE": [-0.28, 0.55, 8.7, 9.5, 10.1], "bonds_at_the_saddle": "C–H 1.61 Å", "log10_prefactor": 14.3}, {"step": "CHCHCCH* → C2H2* + CHC*", "times": "3", "rev-vdW-DF2": [-0.95, 0.41, 8.9, 9.6, 10.1], "r²SCAN+rVV10": [-1.09, 0.4, 9.0, 9.7, 10.2], "optB88-vdW": [-0.95, 0.46, 8.4, 9.2, 9.8], "RPBE": [-0.97, 0.46, 8.4, 9.2, 9.8], "bonds_at_the_saddle": "C–C 1.85 Å", "log10_prefactor": 13.2}, {"step": "CHC* → C2* + H*", "times": "3/4", "rev-vdW-DF2": [-0.15, 1.0, 3.8, 5.5, 6.6], "r²SCAN+rVV10": [-0.21, 1.02, 3.6, 5.3, 6.5], "optB88-vdW": [-0.14, 1.05, 3.3, 5.1, 6.3], "RPBE": [-0.1, 1.05, 3.3, 5.0, 6.3], "bonds_at_the_saddle": "C–H 1.39 Å", "log10_prefactor": 14.3}, {"step": "CHC* + H* → C2H2*", "times": "9/4", "rev-vdW-DF2": [0.03, 1.1, 2.0, 4.1, 5.5], "r²SCAN+rVV10": [0.08, 1.2, 1.0, 3.2, 4.8], "optB88-vdW": [0.01, 1.11, 1.9, 4.0, 5.4], "RPBE": [-0.01, 1.1, 2.0, 4.1, 5.5], "bonds_at_the_saddle": "C–H 1.69 Å", "log10_prefactor": 13.8}, {"step": "C2H2* + H* → CH2CH*", "times": "21/4", "rev-vdW-DF2": [1.13, 1.17, -0.2, 2.1, 3.7], "r²SCAN+rVV10": [1.24, 1.27, -1.2, 1.3, 3.0], "optB88-vdW": [1.1, 1.16, -0.1, 2.2, 3.8], "RPBE": [1.1, 1.15, 0.1, 2.3, 3.9], "bonds_at_the_saddle": "C–H 1.18 Å", "log10_prefactor": 12.4}, {"step": "CH2CH* + H* → C2H4*", "times": "21/4", "rev-vdW-DF2": [0.47, 0.91, 3.4, 5.1, 6.3], "r²SCAN+rVV10": [0.52, 0.99, 2.6, 4.4, 5.8], "optB88-vdW": [0.44, 0.92, 3.3, 5.1, 6.3], "RPBE": [0.41, 0.89, 3.6, 5.3, 6.5], "bonds_at_the_saddle": "C–H 1.61 Å", "log10_prefactor": 13.1}, {"step": "C2H4* → C2H4(g)", "times": "21/4", "rev-vdW-DF2": [1.79, 1.79, -2.3, 1.1, 3.4], "r²SCAN+rVV10": [2.04, 2.04, -4.9, -1.0, 1.6], "optB88-vdW": [1.66, 1.66, -0.9, 2.2, 4.4], "RPBE": [0.95, 0.95, 6.7, 8.5, 9.7], "log10_prefactor": 16.9}, {"step": "Mo* → Mo(s)", "reaction_energy_eV": {"rev-vdW-DF2": -1.12, "r²SCAN+rVV10": -1.18, "optB88-vdW": -1.03, "RPBE": -0.99}}]}, {"dose": "(CH3)2NNH2", "sum": "3/2 (CH3)2NNH2(g) + 3/4 C2* → 3/2 CH3NCH2(g) + 3/2 HCN(g) + 3 H*", "steps": [{"step": "(CH3)2NNH2(g) → (CH3)2NNH2*", "times": "3/2", "rev-vdW-DF2": [-1.78, 0.0, 5.0, 5.0, 4.9], "r²SCAN+rVV10": [-1.97, 0.0, 5.0, 5.0, 4.9], "optB88-vdW": [-1.8, 0.0, 5.0, 5.0, 4.9], "RPBE": [-0.61, 0.0, 5.0, 4.8, 4.2]}, {"step": "(CH3)2NNH2* → N(CH3)2* + NH2*", "times": "3/2", "rev-vdW-DF2": [-2.32, 0.34, 10.8, 11.3, 11.7], "r²SCAN+rVV10": [-2.42, 0.45, 9.6, 10.3, 10.8], "optB88-vdW": [-2.35, 0.29, 11.3, 11.7, 12.0], "RPBE": [-2.22, 0.32, 10.9, 11.4, 11.8], "bonds_at_the_saddle": "N–N 1.84 Å", "log10_prefactor": 14.3}, {"step": "N(CH3)2* → CH3NCH2* + H*", "times": "3/2", "rev-vdW-DF2": [-0.8, 0.67, 7.1, 8.1, 8.8], "r²SCAN+rVV10": [-0.91, 0.65, 7.3, 8.3, 8.9], "optB88-vdW": [-0.7, 0.78, 5.9, 7.1, 8.0], "RPBE": [-0.68, 0.76, 6.1, 7.3, 8.1], "bonds_at_the_saddle": "C–H 1.40 Å", "log10_prefactor": 14.0}, {"step": "CH3NCH2* → CH3NCH2(g)", "times": "3/2", "rev-vdW-DF2": [2.67, 2.67, -10.3, -5.4, -2.0], "r²SCAN+rVV10": [2.92, 2.92, -13.1, -7.7, -4.0], "optB88-vdW": [2.59, 2.59, -9.5, -4.8, -1.5], "RPBE": [1.6, 1.6, 1.0, 3.9, 5.9], "log10_prefactor": 18.0}, {"step": "C2* → 2 C*", "times": "3/4", "rev-vdW-DF2": [0.13, 1.78, -5.2, -2.0, 0.3], "r²SCAN+rVV10": [0.1, 1.82, -5.6, -2.3, 0.1], "optB88-vdW": [0.21, 1.78, -5.1, -1.9, 0.4], "RPBE": [0.35, 1.74, -4.7, -1.5, 0.7], "bonds_at_the_saddle": "C–C 2.06 Å", "log10_prefactor": 13.7}, {"step": "NH2* → NH* + H*", "times": "3/2", "rev-vdW-DF2": [-0.92, 0.52, 9.3, 10.0, 10.5], "r²SCAN+rVV10": [-1.03, 0.5, 9.5, 10.1, 10.6], "optB88-vdW": [-0.89, 0.59, 8.5, 9.3, 9.9], "RPBE": [-0.81, 0.62, 8.2, 9.1, 9.7], "bonds_at_the_saddle": "N–H 1.27 Å", "log10_prefactor": 14.5}, {"step": "NH* → H* + N*", "times": "3/2", "rev-vdW-DF2": [-0.2, 1.16, 2.6, 4.5, 5.9], "r²SCAN+rVV10": [-0.25, 1.21, 2.1, 4.1, 5.5], "optB88-vdW": [-0.2, 1.22, 2.0, 4.0, 5.4], "RPBE": [-0.2, 1.19, 2.4, 4.3, 5.7], "bonds_at_the_saddle": "N–H 1.30 Å", "log10_prefactor": 14.8}, {"step": "C* + H* → CH*", "times": "3/2", "rev-vdW-DF2": [0.01, 1.12, 1.5, 3.6, 5.0], "r²SCAN+rVV10": [0.03, 1.21, 0.5, 2.7, 4.3], "optB88-vdW": [-0.04, 1.13, 1.4, 3.5, 4.9], "RPBE": [-0.16, 1.08, 1.9, 3.9, 5.3], "bonds_at_the_saddle": "C–H 1.53 Å", "log10_prefactor": 13.4}, {"step": "CH* + N* → HCN*", "times": "3/2", "rev-vdW-DF2": [0.62, 1.64, -4.7, -1.6, 0.6], "r²SCAN+rVV10": [0.73, 1.78, -6.2, -2.9, -0.5], "optB88-vdW": [0.67, 1.66, -4.9, -1.8, 0.4], "RPBE": [0.67, 1.67, -5.0, -1.9, 0.3], "bonds_at_the_saddle": "C–N 1.87 Å", "log10_prefactor": 12.8}, {"step": "HCN* → HCN(g)", "times": "3/2", "rev-vdW-DF2": [3.36, 3.36, -18.3, -12.1, -7.8], "r²SCAN+rVV10": [3.65, 3.65, -21.4, -14.7, -10.0], "optB88-vdW": [3.23, 3.23, -16.9, -11.0, -6.8], "RPBE": [2.58, 2.58, -9.9, -5.2, -1.9], "log10_prefactor": 17.4}]}]}, "competing_reactions": {"fastest_steps_of_each_reactant_and_ligand": {"Mo(CH2CHCHCH2)3*": [{"step": "Mo(CH2CHCHCH2)3* → Mo(CH2CHCHCH2)2(CH2CHCCH2)* + H*", "values": "as above"}, {"step": "Mo(CH2CHCHCH2)3* → Mo(CH2CHCHCH2)2* + CH2CHCHCH2*", "rev-vdW-DF2": [-0.17, 0.88, 4.5, 6.1, 7.3], "r²SCAN+rVV10": [-0.2, 0.94, 3.8, 5.6, 6.8], "optB88-vdW": [-0.26, 0.84, 4.9, 6.5, 7.6], "RPBE": [-0.35, 0.78, 5.6, 7.0, 8.0], "bonds_at_the_saddle": "Mo–C 3.18 Å", "log10_prefactor": 13.9}, {"step": "Mo(CH2CHCHCH2)3* → Mo(CH2CHCHCH2)3(g)", "rev-vdW-DF2": [6.94, 6.94, -58.4, -44.8, -35.3], "r²SCAN+rVV10": [7.72, 7.72, -66.8, -51.7, -41.1], "optB88-vdW": [6.38, 6.38, -52.4, -39.8, -31.0], "RPBE": [3.65, 3.65, -23.3, -15.8, -10.6], "log10_prefactor": 16.2}], "(CH3)2NNH2*": [{"step": "(CH3)2NNH2* → N(CH3)2* + NH2*", "values": "as above"}, {"step": "(CH3)2NNH2* → CH3N(CH2)NH2* + H*", "rev-vdW-DF2": [-0.79, 0.5, 8.8, 9.4, 9.9], "r²SCAN+rVV10": [-0.89, 0.52, 8.5, 9.3, 9.8], "optB88-vdW": [-0.68, 0.58, 7.9, 8.7, 9.3], "RPBE": [-0.56, 0.63, 7.3, 8.2, 8.9], "bonds_at_the_saddle": "C–H 1.43 Å", "log10_prefactor": 13.8}, {"step": "(CH3)2NNH2* → (CH3)2NNH2(g)", "rev-vdW-DF2": [1.78, 1.78, -0.2, 3.0, 5.1], "r²SCAN+rVV10": [1.97, 1.97, -2.2, 1.3, 3.7], "optB88-vdW": [1.8, 1.8, -0.4, 2.7, 4.9], "RPBE": [0.61, 0.61, 12.3, 13.1, 13.1], "log10_prefactor": 18.6}], "CH2CHCHCH2*": [{"step": "CH2CHCHCH2* → CH2CHCCH2* + H*", "values": "as above"}, {"step": "CH2CHCHCH2* → CH2CHCHCH2(g)", "rev-vdW-DF2": [2.9, 2.9, -13.1, -7.6, -3.7], "r²SCAN+rVV10": [3.27, 3.27, -17.0, -10.8, -6.5], "optB88-vdW": [2.67, 2.67, -10.7, -5.6, -2.0], "RPBE": [1.49, 1.49, 1.9, 4.8, 6.8], "log10_prefactor": 17.9}]}, "the_precursor_alone": {"about": "One dose and purge of the precursor on the clean face at 400 °C, in rev-vdW-DF2's simulation.", "gases_given_off_less_taken_up_per_nm2": {"H2(g)": 11, "Mo(CH2CHCHCH2)3(g)": -1.2, "CH2CHCHCH2(g)": 0.034}, "left_on_each_nm2": {"C2*": 6.7, "C*": 0.86}, "one_of_its_routes": "Mo(CH2CHCHCH2)3(g) → Mo(s) + 9 H2(g) + 6 C2*", "steps": [{"step": "Mo(CH2CHCHCH2)3(g) → Mo(CH2CHCHCH2)3*", "values": "as above"}, {"step": "Mo(CH2CHCHCH2)3* → Mo(CH2CHCHCH2)2(CH2CHCCH2)* + H*", "values": "as above"}, {"step": "Mo(CH2CHCHCH2)2(CH2CHCCH2)* → Mo(CH2CHCHCH2)2* + CH2CHCCH2*", "values": "as above"}, {"step": "Mo(CH2CHCHCH2)2* → Mo(CH2CHCHCH2)(CH2CHCCH2)* + H*", "values": "as above"}, {"step": "Mo(CH2CHCHCH2)(CH2CHCCH2)* → Mo(CH2CHCHCH2)* + CH2CHCCH2*", "values": "as above"}, {"step": "Mo(CH2CHCHCH2)* → Mo* + CH2CHCHCH2*", "values": "as above"}, {"step": "CH2CHCHCH2* → CH2CHCCH2* + H*", "values": "as above"}, {"step": "CH2CHCCH2* → CH2CHCCH* + H*", "times": "3", "values": "as above"}, {"step": "CH2CHCCH* → CHCHCCH* + H*", "times": "3", "values": "as above"}, {"step": "CHCHCCH* → C2H2* + CHC*", "times": "3", "values": "as above"}, {"step": "C2H2* → CHC* + H*", "times": "3", "rev-vdW-DF2": [-0.03, 1.07, 3.5, 5.3, 6.5], "r²SCAN+rVV10": [-0.08, 1.12, 3.0, 4.8, 6.1], "optB88-vdW": [-0.01, 1.1, 3.2, 5.0, 6.3], "RPBE": [0.01, 1.12, 3.0, 4.9, 6.2], "bonds_at_the_saddle": "C–H 1.69 Å", "log10_prefactor": 14.7}, {"step": "CHC* → C2* + H*", "times": "6", "values": "as above"}, {"step": "2 H* → H2*, with no saddle by assumption", "times": "9", "note": "Many starts of H2* fell apart as they relaxed on the learned potential PET-MAD, so the simulation lets it split and rejoin with no saddle, beside any path that has one. DFT didn't test that.", "reaction_energy_eV": {"rev-vdW-DF2": 1.01, "r²SCAN+rVV10": 1.13, "optB88-vdW": 0.99, "RPBE": 0.95}}, {"step": "H2* → H2(g)", "times": "9", "rev-vdW-DF2": [0.4, 0.4, 10.5, 11.1, 11.6], "r²SCAN+rVV10": [0.49, 0.49, 9.5, 10.3, 10.9], "optB88-vdW": [0.35, 0.35, 11.0, 11.6, 11.9], "RPBE": [0.21, 0.21, 12.6, 12.8, 13.0], "log10_prefactor": 14.7}, {"step": "Mo* → Mo(s)", "values": "as above"}]}, "by_thermodynamics": {"about": "Each reactant's most favourable overall reaction by itself or with the film, whatever its rate, among the calculated solids and this network's gases, by rev-vdW-DF2's free energy at 300 °C.", "Mo(CH2CHCHCH2)3": {"reaction": "23 Mo(s) + Mo(CH2CHCHCH2)3(g) → 12 Mo2C(s) + 9 H2(g)", "electronic energy, and free energy at 200, 300 and 400 °C with each gas at 1 bar, in eV": {"rev-vdW-DF2": [-8.27, -14.92, -15.85, -16.83], "r²SCAN+rVV10": [-6.87, -13.52, -14.46, -15.43], "optB88-vdW": [-7.61, -14.26, -15.19, -16.16], "RPBE": [-5.24, -11.89, -12.82, -13.8]}, "agreement": "The functionals agree on the sign at 300 °C, where they differ by up to 3.03 eV, or 21% of its mean size."}, "(CH3)2NNH2": {"reaction": "8 Mo(s) + (CH3)2NNH2(g) → 2 Mo2C(s) + 2 Mo2N(s) + 4 H2(g)", "electronic energy, and free energy at 200, 300 and 400 °C with each gas at 1 bar, in eV": {"rev-vdW-DF2": [-3.04, -5.58, -5.91, -6.26], "r²SCAN+rVV10": [-2.55, -5.09, -5.43, -5.77], "optB88-vdW": [-3.06, -5.6, -5.93, -6.28], "RPBE": [-1.41, -3.95, -4.28, -4.63]}, "agreement": "The functionals agree on the sign at 300 °C, where they differ by up to 1.65 eV, or 31% of its mean size."}}, "decomposition_in_the_gas": {"method": "Single points in Gaussian bases in our DFT code, on PBE0-D3(BJ) structures, for the single steps that a search with the learned potential OrbMol-v2 found likeliest. Saddles have transition-state theory's rates, and bonds that break without one a ceiling, from rejoining at every collision. The rates are for 10 Pa of the vapour in 100 Pa of N2, and are forward ones alone, so less is lost where the products rejoin. Surfaces, chains and routes of several steps aren't counted, and can be far faster. Against 5 measured rates of silanes' and aluminium alkyls' eliminations at high pressure, the rates were off by a mean factor of 18.1 in ωB97M-V, 19.8 in PBE0-D3(BJ) and 86.0 in r²SCAN-D4. As free-energy barriers, in ωB97M-V, 8 differences between them of over 0.2 eV (0.68 on average) were 29% off, and 100% had the right sign. So ωB97M-V missed our pass mark (tenfold, with differences under 50% off and 85% right in sign). No transition metal's rate was checked, nor the slowing at low pressure. These rates aren't in the simulation.", "Mo(CH2CHCHCH2)3": {"fastest_at_400_°C": "Mo(CH2CHCHCH2)3 → Mo(CH2CHCHCH2)2 + CH2CHCHCH2", "doubts": ["Some of these results are doubtful; see the notes after them."], "log10 of a ceiling on the calculated channels' forward rate per second at 200, 300 and 400 °C": {"ωB97M-V": [4.3, 6.0, 6.5], "PBE0-D3(BJ)": [4.0, 5.9, 6.5], "r²SCAN-D4": [4.0, 5.9, 6.5], "ωB97M(2)": [-1.0, 2.9, 5.4], "CCSD(T)": [1.0, 4.5, 6.1]}, "notes_on_the_results": {"doubts": ["The fastest channel, Mo(CH2CHCHCH2)3 → Mo(CH2CHCHCH2)2 + CH2CHCHCH2, needs a change of spin, so its real rate may be lower by many powers of ten.", "ωB97M-V's energy of Mo(CH2CHCHCH2)3 → Mo(CH2CHCHCH2)2 + CH2CHCHCH2 is 32 kJ/mol below CCSD(T)'s 198 (both electronic), so the main value is unsure.", "The energy of Mo(CH2CHCHCH2)3 → Mo(CH2CHCHCH2)2 + CH2CHCHCH2 by ωB97M(2) lies 47 kJ/mol outside the other functionals' 165 to 169 (all electronic). Either side may be wrong."]}}, "(CH3)2NNH2": {"fastest_at_400_°C": "(CH3)2NNH2 → N(CH3)2 + NH2", "log10 of a ceiling on the calculated channels' forward rate per second at 200, 300 and 400 °C": {"ωB97M-V": [-9.6, -4.9, -1.7], "PBE0-D3(BJ)": [-8.5, -4.0, -1.1], "r²SCAN-D4": [-6.3, -2.5, 0.1], "ωB97M(2)": [-10.2, -5.3, -2.0], "CCSD(T)": [-9.4, -4.7, -1.6]}}}}, "simulated_growth": {"about": "Simulated every 25 °C. Growth is the metal's atoms a nm² in the last cycle, and counts from 0.15. It's unlimited, as in chemical vapour deposition, if it's over 30 or if a dose of the precursor by itself still deposits over a quarter as much after 200 to 1,900 s of it, on the shared steps, which lack any traps or routes that this cycle's add. That deposit may then still be changing, by tenfold or more. What one reactant deposits otherwise is named at about that share, and etching is a net loss of the metal. Such rates assume an endless supply of gas. Self-limited growth needn't be saturated, since the cycle may clear the residues that stop a reactant by itself. A window is where growth is self-limited, the metal's share of the deposit is within 9 at.% of the film's, the precursor doesn't go on depositing with its residues, and no foreign solid is named. One is named only if it's favoured at the end of every dose (in unlimited growth, of the precursor's), among the elements and the incomplete set of compounds, nearly all binary, that were calculated. The face also has to hold over one atom a nm² of each of its foreign elements, even if only in whole ligands, so a solid may be favoured within a window too. Of several, the one that gains most for each of its atoms is named, though another may be more stable. All four functionals put every checked deposition from a halide, a carbonyl or RuO4 too far uphill, by about half of its enthalpy's mean size, so a lack of growth, or etching, may be false even where they agree.", "doubt": "As the precursor lands, a ligand already lets go of much of its hold on the metal, so its binding includes that, and its first barriers aren't those of the whole molecule. Whether a search finds such a form is partly chance, and can make similar precursors' binding differ by over 2 eV. The precursor's carbon has no sink in the model's main runs, so any that stays shuts the face, and limits the growth by assumption. A lack of deposition by the precursor alone, or a window's upper end, is therefore no sign that it's stable. In the other limit, if its carbon can also become graphite with no barrier, which may be too easy, the precursor alone first goes on depositing at 125 °C in rev-vdW-DF2. Only bare C atoms and chains become graphite, so any other fragments can jam the face, and delay that by over 100 K.", "rev-vdW-DF2": {"outcomes": {"50 °C": "no growth of Mo, with solid MoC favoured", "75 to 650 °C": "no growth of Mo, with solid C favoured"}, "°C": [100, 150, 200, 250, 300, 350, 400], "Mo in a cycle": [0, 0, 0, 0, 0, 0, 0], "Mo from the precursor alone, with no sink for its carbon": [0.028, 0, 0, 0, 0, 0, 0], "Mo from the precursor alone, if its residues can form solids, and its carbon graphite, with no barrier": [0.13, 3.5, 5.6, 1800, 140000, 130000, 130000], "C left in broken ligands by its first dose": [9.1, 14, 14, 14, 14, 14, 14], "at_400_°C_where_the_cycles_give_no_growth": {"left_on_each_nm2": {"C2*": 6.7, "C*": 0.86, "N*": 0.43}}}, "r²SCAN+rVV10": {"outcomes": {"50 to 100 °C": "no growth of Mo, with solid MoC favoured", "125 to 650 °C": "no growth of Mo, with solid C favoured"}, "°C": [100, 150, 200, 250, 300, 350, 400], "Mo in a cycle": [0, 0, 0, 0, 0, 0, 0], "Mo from the precursor alone, with no sink for its carbon": [0, 0, 0, 0, 0, 0, 0], "Mo from the precursor alone, if its residues can form solids, and its carbon graphite, with no barrier": [0, 3.4, 3.5, 8.1, 1800, 130000, 130000], "C left in broken ligands by its first dose": [8.7, 11, 14, 14, 14, 14, 14], "at_400_°C_where_the_cycles_give_no_growth": {"left_on_each_nm2": {"C2*": 6.9, "C*": 0.39, "N*": 0.13}}}, "optB88-vdW": {"outcomes": {"50 to 650 °C": "no growth of Mo, with solid C favoured"}, "°C": [100, 150, 200, 250, 300, 350, 400], "Mo in a cycle": [0, 0, 0, 0, 0, 0, 0], "Mo from the precursor alone, with no sink for its carbon": [0, 0, 0, 0, 0, 0, 0], "Mo from the precursor alone, if its residues can form solids, and its carbon graphite, with no barrier": [2.7, 3.7, 780, 15000, 120000, 130000, 130000], "C left in broken ligands by its first dose": [14, 14, 14, 14, 14, 14, 14], "at_400_°C_where_the_cycles_give_no_growth": {"left_on_each_nm2": {"C2*": 6.6, "N*": 1.2, "C*": 1.0}}}, "RPBE": {"outcomes": {"50 to 125 °C": "no growth of Mo, with solid Mo2C favoured", "150 to 650 °C": "no growth of Mo, with solid C favoured"}, "°C": [100, 150, 200, 250, 300, 350, 400], "Mo in a cycle": [0, 0, 0, 0, 0, 0, 0], "Mo from the precursor alone, with no sink for its carbon": [0, 0, 0, 0, 0, 0, 0], "Mo from the precursor alone, if its residues can form solids, and its carbon graphite, with no barrier": [4.9, 120, 2100, 20000, 110000, 130000, 130000], "C left in broken ligands by its first dose": [12, 12, 12, 12, 12, 12, 12], "at_400_°C_where_the_cycles_give_no_growth": {"left_on_each_nm2": {"C2*": 5.8, "N*": 1.6, "C*": 0.96}, "most_limiting_step": "The face is still slowly filling with C, of which the doses remove less than they bring."}}, "rev-vdW-DF2, if every adsorbate crowds every other": {"50 to 100 °C": "no growth of Mo, with solid MoC favoured", "125 to 650 °C": "no growth of Mo, with solid C favoured"}}, "one_simulated_cycle": {"about": "Cycle 100 of rev-vdW-DF2's simulation at 400 °C, on each nm². Only the largest amounts are given.", "doses": [{"dose": "Mo(CH2CHCHCH2)3", "gases_given_off_less_taken_up": {}, "left_after_its_purge": {"C2*": 6.7, "C*": 0.86, "N*": 0.43}}, {"dose": "(CH3)2NNH2", "gases_given_off_less_taken_up": {}, "left_after_its_purge": {"C2*": 6.7, "C*": 0.86, "N*": 0.43}}]}, "simulated_window_up_to_400_°C": {"rev-vdW-DF2": "none", "r²SCAN+rVV10": "none", "optB88-vdW": "none", "RPBE": "none", "agreement": "No functional has one.", "rev-vdW-DF2, if every adsorbate crowds every other": "none"}}